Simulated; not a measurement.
{"formula": "ScRuH3", "space_group": "Cmc2_1", "property": "spin–orbit splittings at the band edges", "method": {"name": "r²SCAN with spin–orbit coupling", "program": "dft", "known_error": "In our tests on 11 semiconductors with no atom heavier than tellurium, r²SCAN's split-off energies were typically 5% under the measured ones (in Carrier and Wei, arXiv:cond-mat/0403409), while its gaps are usually too narrow, and its spin splittings have had only one test against measurement (Sakano et al., arXiv:1205.3005)."}, "notes": ["The bands, and so the gap, were made self-consistent with spin–orbit coupling, with no atom moved.", "Coordinates of k are in the reciprocal axes of the conventional cell."], "values": {"r²SCAN_gap_without_the_coupling_eV": 0.71, "r²SCAN_gap_with_the_coupling_eV": 0.7, "valence_top_at": "near k = (0.1, 0.98, 0)", "conduction_bottom_at": "near k = (0.49, 0.01, 0.33)", "valence_spin_splitting_meV": 7, "conduction_spin_splitting_meV": 3}, "structure": {"cell": {"a": 3.295, "b": 11.264, "c": 4.675}, "sites": [["Sc", "4a", 0, 0.1343, 0], ["Ru", "4a", 0, 0.4172, 0.0034], ["H", "4a", 0, 0.0496, 0.5834], ["H", "4a", 0, 0.3091, 0.2485], ["H", "4a", 0, 0.3094, 0.7542]], "relaxed_in": "r²SCAN", "starting_structure": "a calculated one from the Alexandria database"}, "ground_state": {"method": "r²SCAN", "program": "dft", "energy_above_hull_meV_per_atom": 0, "magnetic_order": "none"}, "notes_on_the_results": {"notes": ["Without the coupling, neither edge is a threefold level that lies clear of the other bands, so no split-off energy is given.", "Spins at the valence edge: the band's two branches lie 6.6 meV apart. The edge lies 0.199 Å⁻¹ from the zone-boundary point k = (0, 1, 0), where time reversal makes them meet, and 32 meV higher than the band there. That is more than the splitting, so the edge has been moved by something else, and no linear coefficient describes it.", "Spins at the conduction edge: the band's two branches lie 2.6 meV apart. The edge is a valley away from the k-points at which time reversal makes them meet, so it has no linear coefficient.", "The remaining notes are on the crystal's structure and ground state.", "At its size, the gap in r²SCAN is typically 20 to 40% too narrow, by our tests, and can be under half the real one."]}, "run_times": {"this_property": ["r²SCAN+SOC single point with band energies (10 atoms, 162 k-points, with a search for the band edges over many further k-points): 18 s on 16 vCPUs (Intel Xeon)."]}}